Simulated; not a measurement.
{"material": "amorphous Al₅₉Hf₄₁ oxynitride with 18% N", "family": "amorphous high-κ oxides", "design": {"base": "Al", "second": "Hf", "second_percent": 41, "third": null, "third_percent": 0, "fourth": null, "fourth_percent": 0, "nitrogen": 18}, "nominal_atomic_percent": {"Al": 23.01, "Hf": 15.99, "N": 10.98, "O": 50.02}, "method": "One cell of this glass, which learned potentials quenched from the melt and DFT then relaxed. One cell's values scatter about the glass's. Springs kept the hot anions from pairing. So fast a quench leaves more disorder than a real glass has, and the composition may really crystallise or unmix. VASP then calculated the cells in r²SCAN+rVV10 at one k-point, without spin. A cell counts as relaxed if no force is over 0.15 eV/Å. A learned potential proposes how the ions follow a strain or a field, and directions in which it slides are pinned. That can leave one cell's modulus a fifth too high. The moduli are Voigt's averages, an upper bound. Neighbours are counted within 1.32 times the cation's usual distance to its three nearest anions, and their means are over the cations. The mean bond length averages each kind of bond's median. The formation energy is from the elements' crystals and molecules, whose runs had their own cutoff and k-meshes, with no correction. The electrons' responses are plain r²SCAN's. The spectrum is of independent electrons on a finer mesh, with the empty bands raised by HSE06's shift. Tauc's line is fitted where α is 30,000 to 200,000 per cm, and no gap is given where it ends well below the cells' lowest transitions. The index is at 633 nm, from ε∞ in a finite field, with that spectrum's dispersion.", "check_against_measurements": {"summary": "Against measurements on dense films and bulk glasses of oxides and oxynitrides, this method's mean error, and its root-mean-square error in a change, were: density 1% low and 5% (45 cases); Young's modulus 18% low and 21% (29 cases); index 1% high and 3% (34 cases); dielectric constant κ 3% low and 37% (76 cases); Tauc gap 13% low and 23% (31 cases, and 1 with no value). Over amorphous materials of all sorts, they were 1% high and 2% for 50 bond lengths, and 1% high and 13% for 53 coordination numbers. No formation energy or thermal conductivity was compared.", "properties": {"density": {"bar": "met", "least_change_taken_as_resolved": "12%"}, "Young's modulus": {"bar": "missed, with an error in a change of 21% (23% among films), against a bar of 11% and 64% for predicting no change", "least_change_taken_as_resolved": "26%"}, "refractive index": {"bar": "missed, with an error in a change of 4.1% among films, against a bar of 3.5% and 19% for predicting no change", "least_change_taken_as_resolved": "7%"}, "dielectric constant κ": {"bar": "missed, with an error in a change of 37% (45% among films), against a bar of 15% and 90% for predicting no change", "least_change_taken_as_resolved": "57%"}, "Tauc gap": {"bar": "missed, with an error in a change of 23%, against a bar of 9% and 39% for predicting no change", "least_change_taken_as_resolved": "26%"}, "mean bond length": {"bar": "missed, with an error in a change of 2.7% among films, against a bar of 2% and 22% for predicting no change", "least_change_taken_as_resolved": "4%"}, "mean coordination number": {"bar": "missed, with an error in a change of 13% (15% among films), against a bar of 10% and 69% for predicting no change", "least_change_taken_as_resolved": "17%"}}}, "atoms_in_the_cell": {"Al": 23, "Hf": 16, "N": 11, "O": 50}, "density_g_per_cm3": 6.585, "youngs_modulus_gpa": 186.039, "mean_coordination": 5.333, "mean_bond_length_angstrom": 1.963, "formation_energy_ev_per_atom": -3.063, "static_dielectric_constant": 13.983, "refractive_index": 2.005, "tauc_gap_ev": 4.61, "bulk_modulus_gpa": 155.734, "shear_modulus_gpa": 71.504, "electronic_dielectric_constant": 3.898, "hse06_gap_between_levels_at_gamma_ev": 4.501, "failures": [], "structure_from_the_learned_potential": {"cubic_cell_side_angstrom": 10.393, "positions_angstrom": {"Al": [[7.688, 4.533, 6.578], [6.594, 5.11, 0.416], [6.979, 0.175, 3.926], [4.591, 4.106, 8.207], [2.472, 6.529, 6.196], [1.381, 8.3, 4.259], [1.547, 7.784, 8.763], [8.719, 1.57, 1.557], [4.211, 0.868, 8.235], [6.79, 7.983, 1.506], [1.582, 1.987, 2.826], [9.371, 5.807, 9.134], [1.995, 10.157, 6.249], [0.299, 3.533, 0.31], [10.005, 5.663, 4.938], [2.004, 8.283, 1.238], [3.786, 0.537, 4.444], [1.848, 4.666, 8.169], [5.133, 5.525, 5.79], [7.503, 7.555, 4.636], [6.93, 2.543, 9.251], [6.731, 10.372, 9.612], [9.368, 8.985, 2.454]], "Hf": [[5.899, 3.393, 3.504], [10.039, 2.851, 7.511], [9.543, 9.236, 9.798], [1.903, 5.233, 2.832], [4.582, 8.02, 10.002], [4.566, 0.416, 1.484], [7.202, 7.5, 7.477], [1.738, 0.858, 9.741], [9.153, 9.971, 6.192], [3.141, 3.125, 5.558], [3.895, 3.298, 0.537], [8.95, 5.382, 2.081], [4.435, 8.648, 6.694], [4.271, 8.01, 3.611], [9.179, 2.774, 4.471], [6.074, 1.974, 6.367]], "N": [[1.179, 9.326, 10.197], [6.019, 9.456, 0.66], [9.516, 4.351, 6.114], [3.01, 9.215, 4.719], [4.812, 2.078, 4.713], [4.123, 7.011, 5.403], [3.701, 1.276, 10.171], [1.257, 6.467, 4.785], [6.103, 1.15, 8.368], [5.702, 3.877, 9.799], [7.269, 3.294, 5.054]], "O": [[9.746, 10.189, 8.068], [2.054, 3.433, 3.816], [2.697, 7.129, 2.633], [8.697, 8.004, 6.162], [4.578, 4.589, 4.401], [8.316, 5.485, 0.093], [5.888, 4.306, 6.997], [9.26, 10.251, 1.213], [3.642, 8.96, 1.409], [10.131, 7.396, 9.167], [5.914, 6.745, 0.531], [8.024, 3.103, 7.952], [6.302, 8.531, 5.895], [0.683, 8.594, 2.615], [10.258, 1.622, 3.049], [7.599, 8.917, 8.912], [2.321, 8.487, 7.199], [8.26, 9.283, 3.822], [7.671, 1.388, 0.021], [6.887, 6.105, 5.687], [3.482, 4.967, 6.781], [4.512, 0.223, 6.391], [1.546, 3.364, 7.033], [3.496, 4.711, 1.813], [8.84, 6.569, 3.854], [0.543, 5.276, 1.314], [4.158, 2.538, 7.397], [0.517, 9.476, 5.383], [5.181, 2.351, 1.853], [6.983, 4.716, 2.145], [8.562, 7.742, 1.439], [1.558, 6.3, 7.723], [2.302, 1.283, 5.315], [6.288, 7.594, 3.186], [0.22, 4.528, 9.113], [2.267, 0.61, 7.879], [1.685, 2.641, 1.088], [8.104, 5.802, 7.935], [10.035, 4.423, 3.552], [5.294, 10.089, 3.484], [2.675, 7.29, 10.106], [3.116, 4.269, 9.283], [4.38, 9.463, 8.683], [9.836, 1.58, 5.978], [9.204, 3.276, 1.229], [2.961, 0.878, 2.758], [0.183, 2.111, 9.456], [5.262, 7.179, 8.122], [7.624, 1.567, 3.002], [7.389, 0.55, 5.611]]}}, "structure_relaxed_by_dft": {"cubic_cell_side_angstrom": 10.376, "positions_angstrom": {"Al": [[7.679, 4.522, 6.553], [6.586, 5.094, 0.416], [6.968, 0.189, 3.919], [4.581, 4.102, 8.208], [2.455, 6.554, 6.203], [1.391, 8.286, 4.235], [1.532, 7.774, 8.756], [8.727, 1.574, 1.561], [4.199, 0.864, 8.224], [6.774, 7.953, 1.51], [1.584, 1.988, 2.821], [9.364, 5.795, 9.11], [2.003, 10.14, 6.221], [0.294, 3.546, 0.31], [9.988, 5.658, 4.938], [1.997, 8.248, 1.219], [3.787, 0.538, 4.434], [1.853, 4.657, 8.145], [5.118, 5.525, 5.803], [7.486, 7.555, 4.632], [6.929, 2.532, 9.244], [6.718, 10.349, 9.599], [9.353, 8.963, 2.455]], "Hf": [[5.877, 3.401, 3.503], [10.024, 2.819, 7.494], [9.52, 9.238, 9.777], [1.879, 5.225, 2.841], [4.571, 8.002, 9.996], [4.566, 0.411, 1.487], [7.203, 7.477, 7.46], [1.731, 0.861, 9.718], [9.142, 9.959, 6.165], [3.142, 3.134, 5.559], [3.878, 3.294, 0.553], [8.932, 5.407, 2.068], [4.445, 8.637, 6.695], [4.263, 7.996, 3.601], [9.169, 2.776, 4.442], [6.071, 1.977, 6.369]], "N": [[1.185, 9.306, 10.155], [6.015, 9.428, 0.664], [9.51, 4.323, 6.095], [3.015, 9.204, 4.705], [4.824, 2.064, 4.699], [4.114, 6.998, 5.405], [3.698, 1.272, 10.159], [1.259, 6.458, 4.773], [6.088, 1.144, 8.362], [5.691, 3.866, 9.783], [7.259, 3.302, 5.041]], "O": [[9.734, 10.203, 8.04], [2.035, 3.424, 3.824], [2.685, 7.114, 2.632], [8.696, 7.987, 6.152], [4.542, 4.565, 4.436], [8.299, 5.471, 0.074], [5.874, 4.303, 6.991], [9.239, 10.222, 1.215], [3.632, 8.94, 1.396], [10.098, 7.393, 9.163], [5.897, 6.722, 0.536], [8.001, 3.072, 7.916], [6.3, 8.519, 5.876], [0.685, 8.575, 2.592], [10.239, 1.618, 3.008], [7.595, 8.903, 8.888], [2.319, 8.453, 7.175], [8.242, 9.273, 3.815], [7.669, 1.374, 0.024], [6.873, 6.097, 5.679], [3.461, 4.971, 6.812], [4.496, 0.228, 6.387], [1.543, 3.339, 7.027], [3.512, 4.689, 1.866], [8.826, 6.573, 3.857], [0.544, 5.288, 1.292], [4.15, 2.537, 7.391], [0.521, 9.456, 5.358], [5.185, 2.344, 1.842], [6.98, 4.721, 2.147], [8.547, 7.707, 1.447], [1.521, 6.288, 7.713], [2.31, 1.288, 5.3], [6.274, 7.571, 3.191], [0.219, 4.513, 9.089], [2.259, 0.595, 7.86], [1.694, 2.671, 1.092], [8.105, 5.778, 7.905], [10.025, 4.442, 3.536], [5.291, 10.072, 3.479], [2.665, 7.258, 10.09], [3.104, 4.245, 9.281], [4.367, 9.445, 8.677], [9.824, 1.575, 5.934], [9.184, 3.283, 1.225], [2.958, 0.88, 2.749], [0.167, 2.106, 9.462], [5.266, 7.169, 8.11], [7.62, 1.583, 3.005], [7.375, 0.553, 5.606]]}}, "run_times": ["melt and quench on the learned potential PET-MAD-S 1.6 (with VASP's single points, to correct its pressure), 6 runs (100 atoms): 4,144 to 9,706 s each on 4 vCPUs (AMD EPYC, Intel Xeon).", "r²SCAN+rVV10 relaxation in VASP, 6 runs (100 atoms): 305 to 463 s each on 16 vCPUs (AMD EPYC, Intel Xeon).", "r²SCAN response to a field in VASP, 4 runs (100 atoms): 671 to 2,299 s each on 16 vCPUs (AMD EPYC, Intel Xeon).", "r²SCAN+rVV10 force constants in VASP, 4 runs (100 atoms): 532 to 714 s each on 16 vCPUs (AMD EPYC).", "r²SCAN+rVV10 elastic constants in VASP, 6 runs (100 atoms): 747 to 1,820 s each on 16 vCPUs (AMD EPYC, Intel Xeon).", "HSE06 levels in VASP, 4 runs (100 atoms): 131 to 204 s each on 16 vCPUs (AMD EPYC, Intel Xeon).", "r²SCAN optical spectrum in VASP, 4 runs (100 atoms): 513 to 610 s each on 16 vCPUs (AMD EPYC, Intel Xeon)."]}